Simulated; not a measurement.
{"formula": "C6H18Cl2O6P2Pd", "space_group": "Cc", "property": "electric field gradients and quadrupole couplings", "method": {"name": "r²SCAN+rVV10", "program": "dft", "known_error": "In our tests on 74 crystals, 83 quadrupole couplings of various elements lay typically 10% from the measured ones, and within 25% four times in five, though small ones can be far off."}, "notes": ["The gradients are for atoms at rest. Vzz is the tensor's principal value of largest size. A coupling is the size of eQVzz/h, for the isotope's tabulated quadrupole moment Q (Stone, IAEA, INDC(NDS)-0833, 2021). A site's number counts its element's sites in the structure's order.", "Our tests had no ²H. Where water or a CH₃, NH₃ or NH₄ group turns, a measured coupling is an average, and can be far smaller.", "The remaining notes are on the crystal's structure and ground state.", "In a crystal of molecules, the gap in r²SCAN+rVV10 was typically 35 to 45% narrower than by G₀W₀ in our tests."], "structure": {"cell": {"a": 6.647, "b": 16.565, "c": 13.106, "beta": 98.63}, "sites": [["Pd", "4a", 0.0029, 0.1072, 0.0045], ["H", "4a", 0.0401, 0.2643, 0.8569], ["H", "4a", 0.053, 0.2398, 0.7252], ["H", "4a", -0.0069, 0.3219, 0.528], ["H", "4a", 0.1384, 0.233, 0.567], ["H", "4a", 0.1698, 0.4859, 0.112], ["H", "4a", 0.1722, 0.3962, 0.7643], ["H", "4a", 0.2032, 0.3789, 0.1116], ["H", "4a", 0.2965, 0.0712, 0.3477], ["H", "4a", 0.2846, 0.1361, 0.8422], ["H", "4a", 0.3319, 0.064, 0.7467], ["H", "4a", 0.3522, 0.1977, 0.2551], ["H", "4a", 0.3958, 0.0149, 0.461], ["H", "4a", 0.4136, 0.3516, 0.8153], ["H", "4a", 0.4151, 0.1224, 0.4613], ["H", "4a", 0.3854, 0.4039, 0.6959], ["H", "4a", 0.4198, 0.4429, 0.1384], ["H", "4a", 0.4007, 0.2745, 0.9834], ["H", "4a", 0.4196, 0.1654, 0.7392], ["C", "4a", 0.0366, 0.2618, 0.5049], ["C", "4a", 0.2677, 0.4366, 0.0944], ["C", "4a", 0.323, 0.0709, 0.4321], ["C", "4a", 0.3372, 0.4018, 0.7715], ["C", "4a", 0.3907, 0.1166, 0.791], ["C", "4a", 0.4517, 0.2481, 0.2813], ["P", "4a", 0.2524, 0.3453, 0.3889], ["P", "4a", 0.4543, 0.4825, 0.9423], ["O", "4a", 0.0791, 0.4088, 0.3541], ["O", "4a", 0.1322, 0.0807, 0.471], ["O", "4a", 0.14, 0.2653, 0.4152], ["O", "4a", 0.2754, 0.4365, 0.9842], ["O", "4a", 0.3287, 0.3198, 0.2851], ["O", "4a", 0.3965, 0.4783, 0.8213], ["Cl", "4a", 0.0445, 0.2381, 0.0765], ["Cl", "4a", 0.2806, 0.0623, 0.127]], "relaxed_in": "r²SCAN+rVV10", "starting_structure": "a measured one from the Crystallography Open Database"}, "values": {"sites": {"Pd": {"Vzz_1e21_V_per_m2": null}, "H1": {"Vzz_1e21_V_per_m2": 2.64, "asymmetry": 0.11, "isotope": "2H", "quadrupole_coupling_size_MHz": 0.183, "highest_NQR_line_MHz": 0.142}, "H2": {"Vzz_1e21_V_per_m2": 2.8, "asymmetry": 0.1, "isotope": "2H", "quadrupole_coupling_size_MHz": 0.194, "highest_NQR_line_MHz": 0.15}, "H3": {"Vzz_1e21_V_per_m2": 2.62, "asymmetry": 0.11, "isotope": "2H", "quadrupole_coupling_size_MHz": 0.181, "highest_NQR_line_MHz": 0.141}, "H4": {"Vzz_1e21_V_per_m2": 2.77, "asymmetry": 0.09, "isotope": "2H", "quadrupole_coupling_size_MHz": 0.191, "highest_NQR_line_MHz": 0.148}, "H5": {"Vzz_1e21_V_per_m2": 2.69, "asymmetry": 0.1, "isotope": "2H", "quadrupole_coupling_size_MHz": 0.186, "highest_NQR_line_MHz": 0.144}, "H6": {"Vzz_1e21_V_per_m2": 2.72, "asymmetry": 0.1, "isotope": "2H", "quadrupole_coupling_size_MHz": 0.188, "highest_NQR_line_MHz": 0.146}, "H7": {"Vzz_1e21_V_per_m2": 2.72, "asymmetry": 0.09, "isotope": "2H", "quadrupole_coupling_size_MHz": 0.188, "highest_NQR_line_MHz": 0.145}, "H8": {"Vzz_1e21_V_per_m2": 2.65, "asymmetry": 0.1, "isotope": "2H", "quadrupole_coupling_size_MHz": 0.183, "highest_NQR_line_MHz": 0.142}, "H9": {"Vzz_1e21_V_per_m2": 2.71, "asymmetry": 0.1, "isotope": "2H", "quadrupole_coupling_size_MHz": 0.187, "highest_NQR_line_MHz": 0.145}, "H10": {"Vzz_1e21_V_per_m2": 2.66, "asymmetry": 0.1, "isotope": "2H", "quadrupole_coupling_size_MHz": 0.184, "highest_NQR_line_MHz": 0.142}, "H11": {"Vzz_1e21_V_per_m2": 2.67, "asymmetry": 0.1, "isotope": "2H", "quadrupole_coupling_size_MHz": 0.185, "highest_NQR_line_MHz": 0.143}, "H12": {"Vzz_1e21_V_per_m2": 2.72, "asymmetry": 0.08, "isotope": "2H", "quadrupole_coupling_size_MHz": 0.188, "highest_NQR_line_MHz": 0.145}, "H13": {"Vzz_1e21_V_per_m2": 2.68, "asymmetry": 0.1, "isotope": "2H", "quadrupole_coupling_size_MHz": 0.185, "highest_NQR_line_MHz": 0.144}, "H14": {"Vzz_1e21_V_per_m2": 2.74, "asymmetry": 0.08, "isotope": "2H", "quadrupole_coupling_size_MHz": 0.189, "highest_NQR_line_MHz": 0.146}, "H15": {"Vzz_1e21_V_per_m2": 2.76, "asymmetry": 0.09, "isotope": "2H", "quadrupole_coupling_size_MHz": 0.19, "highest_NQR_line_MHz": 0.147}, "H16": {"Vzz_1e21_V_per_m2": 2.7, "asymmetry": 0.11, "isotope": "2H", "quadrupole_coupling_size_MHz": 0.186, "highest_NQR_line_MHz": 0.145}, "H17": {"Vzz_1e21_V_per_m2": 2.77, "asymmetry": 0.1, "isotope": "2H", "quadrupole_coupling_size_MHz": 0.191, "highest_NQR_line_MHz": 0.148}, "H18": {"Vzz_1e21_V_per_m2": 2.64, "asymmetry": 0.11, "isotope": "2H", "quadrupole_coupling_size_MHz": 0.183, "highest_NQR_line_MHz": 0.142}, "C1": {"Vzz_1e21_V_per_m2": 5.51, "asymmetry": 0.03}, "C2": {"Vzz_1e21_V_per_m2": 5.63, "asymmetry": 0.1}, "C3": {"Vzz_1e21_V_per_m2": 5.51, "asymmetry": 0.05}, "C4": {"Vzz_1e21_V_per_m2": 5.44, "asymmetry": 0.06}, "C5": {"Vzz_1e21_V_per_m2": 5.51, "asymmetry": 0.12}, "C6": {"Vzz_1e21_V_per_m2": 5.46, "asymmetry": 0.1}, "P1": {"Vzz_1e21_V_per_m2": -8.51, "asymmetry": 0.23}, "P2": {"Vzz_1e21_V_per_m2": -8.41, "asymmetry": 0.23}, "O1": {"Vzz_1e21_V_per_m2": 15.9, "asymmetry": 0.5, "isotope": "17O", "quadrupole_coupling_size_MHz": 9.83, "highest_NQR_line_MHz": 2.82}, "O2": {"Vzz_1e21_V_per_m2": 15.1, "asymmetry": 0.71, "isotope": "17O", "quadrupole_coupling_size_MHz": 9.35, "highest_NQR_line_MHz": 2.59}, "O3": {"Vzz_1e21_V_per_m2": 15.2, "asymmetry": 0.72, "isotope": "17O", "quadrupole_coupling_size_MHz": 9.42, "highest_NQR_line_MHz": 2.61}, "O4": {"Vzz_1e21_V_per_m2": 15.4, "asymmetry": 0.77, "isotope": "17O", "quadrupole_coupling_size_MHz": 9.51, "highest_NQR_line_MHz": 2.61}, "O5": {"Vzz_1e21_V_per_m2": 15.7, "asymmetry": 0.69, "isotope": "17O", "quadrupole_coupling_size_MHz": 9.72, "highest_NQR_line_MHz": 2.71}, "O6": {"Vzz_1e21_V_per_m2": 16.0, "asymmetry": 0.58, "isotope": "17O", "quadrupole_coupling_size_MHz": 9.89, "highest_NQR_line_MHz": 2.8}, "Cl1": {"Vzz_1e21_V_per_m2": 16.3, "asymmetry": 0.34, "Vzz_axis": "towards a neighbouring Pd", "isotope": "35Cl", "quadrupole_coupling_size_MHz": 32.3, "highest_NQR_line_MHz": 16.5}, "Cl2": {"Vzz_1e21_V_per_m2": 16.0, "asymmetry": 0.34, "Vzz_axis": "towards a neighbouring Pd", "isotope": "35Cl", "quadrupole_coupling_size_MHz": 31.6, "highest_NQR_line_MHz": 16.1}}}, "ground_state": {"method": "r²SCAN+rVV10", "program": "dft", "energy_above_hull_meV_per_atom": 162, "magnetic_order": "none"}, "notes_on_the_results": {"notes": ["In 10²¹ V/m², Vzz comes out as −1.7 (asymmetry 0.57) at Pd. That isn't given as a value, since it's what is left of large parts that cancel, on which our codes have disagreed.", "By Löwdin's projections, Cl1's p orbital along the axis of Vzz holds 1.69 electrons, and the two across it 1.95 each on average; Cl2's p orbital along the axis of Vzz holds 1.70 electrons, and the two across it 1.95 each on average. These counts move charge from anions to cations, so they compare only between sites with like neighbours, and to about 0.03 electron. In our tests such counts followed large changes of a gradient, but not always those of about 10%.", "The remaining notes are on the crystal's structure and ground state.", "Its volume ends 6% smaller than in the measured structure from which it began. The calculation leaves out thermal and zero-point expansion."]}, "run_times": {"this_property": ["r²SCAN+rVV10 single point with electric field gradients (70 atoms, 75 k-points): 47 s on 16 vCPUs (AMD EPYC).", "r²SCAN+rVV10 single point (70 atoms, 75 k-points): 48 s on 16 vCPUs (AMD EPYC).", "Together these used 25 vCPU-minutes."]}}